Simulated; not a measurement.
{"material": "amorphous SiO₂/largely crystalline HfO₂ with an oxide layer of 50% Bi and 50% Sn, at 3.6×10¹⁴ cations/cm²", "family": "thinner and thicker dipole layers between amorphous silica and largely crystalline hafnia", "design": {"dopant": "Bi", "codopant": "Sn", "share": 50, "cations": 4}, "added_cations_1e14_per_cm2": {"Bi": 1.81, "Sn": 1.81}, "method": "Learned potentials made this structure. NEP89 quenched the two films, and PET-MAD relaxed them, and then, with every mass set to 25 u, melted the middle of the stack at 5000 K, held it at 3200 K for 4.5 ps, cooled it to 1400 K in 9 ps and then to 100 K, and relaxed it. r²SCAN at 500 eV (PAW, Γ point, dipole correction) then relaxed it for up to 12 steps, towards 0.12 eV/Å. Atoms tagged 0 stayed where the potentials put them, and those tagged 2 moved as one body. The undoped stacks' and crystalline oxides' values were calculated beforehand in the DFT code, with the same PAW files. A threshold shift is the vacuum step of a blank, which is the same stack with a layer of HfO₂, less this stack's. The blank's layer has as many cations as this one. What HSE06 adds to the blank is taken from a blank with eight. No cell was tested for whether bonds still join the silica to the hafnia.", "check_against_measurements": "At this dose the method failed its check. With La, Al and Y, mean shifts from the blank were 0.165 V off, where predicting no shift gives 0.166, though the three came out in the measured order. From the stack with no layer, which wasn't the check's zero, they were 0.05 V off. The measured values were interpolated or scaled from other doses, and the other elements and quantities are unchecked at this one. No measured shift was compared for Bi. No measured shift was compared for Sn.", "limits": "There is no silicon channel, gate metal or fixed charge, and the layer was put at the interface by hand. The potentials have no explicit long-range electrostatics. PET-MAD's energies favour large dipoles more than r²SCAN's do, so it probably exaggerates differences between layers. The slab's free faces can set its gap. The melt's height is fixed by an assumed volume for each oxide, which the added thickness mostly repeats.", "note": "This is one small glass. Its step scatters from glass to glass by 0.6 to 1.2 V, depending on the layer, so only the mean of many is a prediction. A state's shares are as the DFT code divides it among the atoms, and another division would give other shares.", "zero_of_the_shifts": "The blank only adds HfO₂ to HfO₂, which should shift nothing, yet its vacuum step lies 0.21 ± 0.05 V from that of the stack with no layer, for an unknown cause. So the zero of these shifts is unsure by about that much, and those from the blank were mostly more negative than the measured ones. This layer's mean shift is negative from the blank and positive from the stack with no layer, so the calculation doesn't show which way it moves a threshold.", "threshold_shift_of_all_cells_V": {"mean": -0.192, "standard_error": 0.061, "cells": 123, "mean_from_the_stack_with_no_layer": 0.01}, "r2SCAN": {"vacuum_step_hafnia_less_silica_eV": -1.231, "slab_gap_eV": 3.489, "highest_filled_state_shares": {"O": 0.95, "Si": 0.0, "Hf": 0.04, "Sn": 0.0, "Bi": 0.0}, "lowest_empty_state_shares": {"O": 0.56, "Si": 0.0, "Hf": 0.1, "Sn": 0.3, "Bi": 0.04}, "threshold_shift_V": -0.688, "largest_force_left_eV_per_angstrom": 0.538, "dopants": {"Bi": {"effective_coordination_number": 3.86, "oxygen_bond_angstrom": 2.212, "share_of_its_oxygens_on_Si": 0.12, "share_of_its_oxygens_on_Hf": 0.75}, "Sn": {"effective_coordination_number": 4.8, "oxygen_bond_angstrom": 2.026, "share_of_its_oxygens_on_Si": 0.0, "share_of_its_oxygens_on_Hf": 0.89}}, "Si_O_Si_bridges": 46, "oxygens_on_one_Si": 4, "O_O_bonds": 0}, "structure_from_the_learned_potentials": {"cell_angstrom": [10.5, 10.5, 28.0], "elements": "O O O O O O O O Si O Si O O O Si O Si O O Si O Si O O Si Si Si O O O Si O O O Si O Si O O O Si O O O O O O O O Si Si Si Si O Si O O O O Si O O Si O Si O Si O O O Si Si Hf O O Hf Hf O O O O Hf O O O O O Hf O Hf O O O O Hf O O Hf O Hf O Hf O O O O O O Hf O O O O Hf Hf Hf O Hf O O Hf O O O Hf O Hf O O O Hf Hf O O Hf O Hf O O O Hf O Hf O O Sn O O Sn Bi Bi O O O O", "tags": "00101010110110110010100000011110010101010110100010100010111100111010101121212222121221211112112121121212221122221211212211212212212211211112121111111111111", "positions_angstrom": [[5.346, 7.885, 5.507], [6.791, 5.822, 5.908], [6.768, 10.178, 10.41], [0.037, 2.566, 6.723], [6.455, 3.833, 12.072], [3.437, 4.273, 8.142], [8.61, 5.41, 12.105], [1.665, 0.792, 5.755], [3.753, 9.08, 11.175], [7.464, 2.04, 10.453], [1.586, 2.216, 6.517], [7.26, 5.047, 9.915], [0.586, 9.232, 10.855], [2.336, 8.826, 7.253], [7.748, 0.661, 9.582], [1.698, 3.38, 9.93], [7.77, 0.373, 6.356], [4.191, 5.452, 5.883], [4.548, 7.772, 14.353], [1.474, 7.513, 7.73], [5.254, 1.562, 11.974], [8.383, 5.905, 6.177], [7.542, 0.557, 7.951], [5.347, 9.317, 7.703], [9.937, 8.491, 5.967], [5.214, 8.133, 8.818], [2.143, 9.734, 5.892], [0.415, 6.616, 11.582], [5.159, 8.9, 11.936], [3.925, 8.578, 9.654], [10.208, 0.045, 11.216], [5.153, 6.782, 7.902], [8.458, 3.424, 8.042], [2.722, 2.524, 12.14], [2.932, 2.97, 8.957], [3.218, 0.09, 11.243], [5.375, 6.476, 6.305], [7.343, 1.737, 13.291], [8.534, 5.994, 7.802], [2.646, 7.992, 11.728], [9.028, 3.075, 6.544], [7.641, 9.717, 14.495], [9.852, 4.906, 9.837], [8.937, 9.77, 6.056], [6.034, 6.306, 12.132], [9.098, 7.178, 5.43], [3.725, 9.862, 5.451], [1.899, 6.135, 6.95], [9.268, 0.221, 9.907], [8.52, 4.809, 8.912], [6.601, 8.75, 11.173], [2.922, 4.879, 6.711], [5.168, 9.394, 6.075], [10.449, 7.977, 7.421], [8.662, 9.104, 13.414], [0.84, 8.941, 5.188], [6.426, 7.816, 9.849], [0.516, 1.433, 11.368], [9.492, 10.302, 12.643], [1.286, 2.841, 11.403], [6.382, 10.398, 5.642], [2.355, 1.893, 7.903], [1.247, 7.772, 10.84], [4.044, 2.244, 9.857], [6.714, 2.261, 11.906], [8.192, 1.866, 5.847], [3.814, 1.598, 11.339], [2.261, 3.598, 5.919], [1.571, 7.285, 9.332], [8.988, 4.465, 5.692], [10.059, 5.245, 11.415], [7.069, 5.229, 11.54], [3.941, 2.4, 22.387], [6.677, 7.667, 19.225], [2.652, 4.153, 22.757], [4.194, 5.254, 19.064], [1.275, 4.152, 21.287], [0.153, 9.402, 20.991], [7.933, 5.895, 20.796], [7.927, 9.397, 20.796], [5.195, 6.215, 17.781], [3.938, 9.4, 22.388], [0.156, 9.45, 17.024], [5.406, 5.901, 20.989], [5.092, 7.65, 22.808], [4.393, 5.333, 15.224], [2.679, 9.4, 20.804], [7.586, 5.989, 18.385], [9.189, 4.699, 18.606], [2.19, 2.438, 18.212], [1.737, 9.408, 14.457], [7.897, 7.648, 22.749], [9.5, 0.637, 19.369], [0.492, 6.081, 16.536], [1.274, 7.653, 21.289], [1.19, 7.732, 19.191], [2.646, 0.65, 22.759], [5.92, 9.322, 18.376], [4.053, 8.813, 18.706], [3.943, 5.9, 22.385], [0.261, 2.064, 17.427], [6.526, 4.151, 21.282], [1.95, 6.349, 14.435], [10.338, 7.652, 22.812], [5.094, 4.15, 22.81], [2.649, 7.653, 22.76], [1.793, 0.654, 19.144], [1.082, 3.914, 19.162], [9.186, 9.4, 22.38], [2.683, 5.904, 20.804], [0.156, 2.402, 20.991], [5.402, 9.402, 20.992], [6.012, 0.699, 19.149], [9.188, 2.401, 22.381], [6.388, 0.731, 14.722], [2.258, 9.275, 18.383], [5.089, 0.651, 22.812], [6.023, 2.41, 18.139], [7.896, 0.653, 22.745], [10.336, 0.651, 22.809], [0.794, 7.806, 15.335], [0.422, 4.024, 12.092], [7.899, 4.153, 22.758], [2.581, 5.64, 17.976], [6.519, 0.652, 21.28], [7.93, 2.409, 20.797], [9.283, 9.344, 18.634], [0.158, 5.903, 20.996], [10.34, 4.149, 22.811], [2.254, 3.261, 16.304], [1.273, 0.652, 21.287], [9.188, 5.899, 22.383], [7.76, 9.661, 17.589], [6.327, 4.343, 19.149], [6.522, 7.652, 21.279], [2.475, 8.163, 16.6], [3.546, 9.47, 15.324], [7.366, 6.359, 16.424], [4.063, 3.319, 18.464], [2.681, 2.398, 20.805], [0.357, 5.916, 18.504], [5.403, 2.402, 20.991], [9.473, 2.554, 18.89], [9.242, 7.235, 18.578], [9.694, 8.13, 14.178], [2.424, 5.179, 16.012], [4.604, 0.224, 14.247], [7.818, 8.424, 12.166], [5.555, 6.934, 15.947], [4.021, 6.13, 13.151], [0.67, 0.707, 15.806], [5.81, 1.708, 16.342], [7.918, 2.505, 17.78], [5.362, 8.94, 16.43], [2.612, 0.387, 16.702]]}, "structure_after_r2SCAN": {"cell_angstrom": [10.5, 10.5, 28.0], "elements": "O O O O O O O O Si O Si O O O Si O Si O O Si O Si O O Si Si Si O O O Si O O O Si O Si O O O Si O O O O O O O O Si Si Si Si O Si O O O O Si O O Si O Si O Si O O O Si Si Hf O O Hf Hf O O O O Hf O O O O O Hf O Hf O O O O Hf O O Hf O Hf O Hf O O O O O O Hf O O O O Hf Hf Hf O Hf O O Hf O O O Hf O Hf O O O Hf Hf O O Hf O Hf O O O Hf O Hf O O Sn O O Sn Bi Bi O O O O", "tags": "00101010110110110010100000011110010101010110100010100010111100111010101121212222121221211112112121121212221122221211212211212212212211211112121111111111111", "positions_angstrom": [[5.346, 7.885, 5.507], [6.791, 5.822, 5.908], [6.814, 10.151, 10.407], [0.037, 2.566, 6.723], [6.758, 3.777, 12.172], [3.437, 4.273, 8.142], [8.698, 5.503, 12.085], [1.665, 0.792, 5.755], [3.848, 9.083, 11.232], [7.404, 2.043, 10.348], [1.586, 2.216, 6.517], [7.283, 5.004, 9.934], [0.692, 9.235, 10.695], [2.336, 8.826, 7.253], [7.76, 0.65, 9.562], [1.709, 3.4, 9.926], [7.77, 0.373, 6.356], [4.191, 5.452, 5.883], [4.512, 7.383, 14.181], [1.474, 7.513, 7.73], [5.275, 1.72, 12.064], [8.383, 5.905, 6.177], [7.542, 0.557, 7.951], [5.347, 9.317, 7.703], [9.937, 8.491, 5.967], [5.214, 8.133, 8.818], [2.143, 9.734, 5.892], [0.512, 6.615, 11.533], [5.28, 8.822, 11.919], [3.976, 8.631, 9.685], [10.292, 0.008, 11.134], [5.153, 6.782, 7.902], [8.458, 3.424, 8.042], [2.726, 2.546, 12.148], [2.932, 2.97, 8.957], [3.339, 0.101, 11.321], [5.375, 6.476, 6.305], [7.504, 1.498, 13.086], [8.534, 5.994, 7.802], [2.716, 7.986, 11.703], [9.028, 3.075, 6.544], [7.747, 9.515, 14.314], [9.87, 4.917, 9.81], [8.937, 9.77, 6.056], [6.079, 6.204, 12.109], [9.098, 7.178, 5.43], [3.725, 9.862, 5.451], [1.899, 6.135, 6.95], [9.286, 0.234, 9.89], [8.52, 4.809, 8.912], [6.688, 8.69, 11.108], [2.922, 4.879, 6.711], [5.168, 9.394, 6.075], [10.449, 7.977, 7.421], [8.804, 8.926, 13.266], [0.84, 8.941, 5.188], [6.469, 7.791, 9.779], [0.572, 1.409, 11.325], [9.661, 10.152, 12.573], [1.3, 2.836, 11.386], [6.382, 10.398, 5.642], [2.355, 1.893, 7.903], [1.346, 7.773, 10.796], [4.041, 2.255, 9.882], [6.813, 2.23, 11.863], [8.192, 1.866, 5.847], [3.853, 1.632, 11.381], [2.261, 3.598, 5.919], [1.659, 7.24, 9.305], [8.988, 4.465, 5.692], [10.121, 5.269, 11.379], [7.177, 5.193, 11.56], [4.101, 1.93, 22.008], [6.732, 7.175, 18.845], [2.812, 3.684, 22.378], [4.305, 4.759, 18.677], [1.435, 3.682, 20.908], [0.313, 8.933, 20.612], [8.093, 5.426, 20.418], [8.087, 8.928, 20.417], [5.054, 5.912, 17.413], [4.097, 8.93, 22.009], [0.364, 9.048, 16.796], [5.566, 5.432, 20.61], [5.251, 7.181, 22.429], [4.428, 4.86, 14.796], [2.839, 8.931, 20.426], [7.8, 5.518, 18.062], [9.356, 4.256, 18.289], [2.321, 1.954, 17.691], [2.0, 9.028, 14.321], [8.057, 7.179, 22.37], [9.593, 0.205, 19.053], [0.596, 5.689, 16.204], [1.434, 7.184, 20.91], [1.424, 7.246, 18.852], [2.806, 0.181, 22.38], [6.142, 8.878, 17.979], [4.187, 9.376, 17.775], [4.103, 5.43, 22.006], [0.327, 1.629, 17.004], [6.686, 3.682, 20.903], [2.013, 5.974, 14.1], [10.498, 7.183, 22.433], [5.253, 3.681, 22.431], [2.809, 7.184, 22.381], [1.782, 0.26, 18.81], [1.19, 3.397, 18.783], [9.346, 8.93, 22.001], [2.843, 5.434, 20.425], [0.315, 1.933, 20.612], [5.562, 8.933, 20.613], [6.373, 0.222, 18.838], [9.348, 1.932, 22.002], [6.42, 0.456, 14.412], [2.314, 8.94, 18.099], [5.249, 0.182, 22.433], [6.187, 1.942, 17.895], [8.056, 0.184, 22.366], [10.496, 0.182, 22.43], [0.983, 7.463, 15.088], [0.413, 4.003, 12.062], [8.059, 3.684, 22.379], [2.639, 5.068, 17.618], [6.679, 0.183, 20.901], [8.089, 1.94, 20.418], [9.437, 8.911, 18.352], [0.318, 5.434, 20.617], [10.5, 3.68, 22.432], [2.281, 2.835, 15.827], [1.432, 0.182, 20.908], [9.347, 5.43, 22.004], [7.946, 9.201, 17.251], [6.411, 3.95, 18.765], [6.682, 7.182, 20.9], [2.614, 7.724, 16.418], [3.796, 9.134, 15.398], [7.404, 5.719, 16.125], [4.185, 2.827, 18.035], [2.841, 1.929, 20.426], [0.533, 5.444, 18.172], [5.563, 1.933, 20.612], [9.641, 2.106, 18.515], [9.407, 6.793, 18.276], [9.844, 7.965, 14.027], [2.477, 4.747, 15.634], [4.659, -0.204, 14.055], [7.974, 8.304, 11.983], [5.651, 6.389, 15.566], [3.973, 5.881, 12.846], [0.708, 0.265, 15.37], [5.87, 1.169, 16.147], [8.04, 2.146, 17.443], [5.683, 8.355, 16.083], [2.583, 0.168, 16.364]]}, "run_times": ["melt and quench of 2 cells with the learned potential PET-MAD, 64 runs (155 atoms): 1,879 to 5,284 s each on 4 vCPUs (AMD EPYC, Intel Xeon).", "r²SCAN relaxation, 128 runs (155 atoms): 81 to 1,087 s each on 16 vCPUs (AMD EPYC, Intel Xeon).", "HSE06 single point, 4 runs (155 atoms): 502 to 830 s each on 16 vCPUs (AMD EPYC, Intel Xeon)."]}